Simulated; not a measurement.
{"formula": "Ti3PdIn2", "space_group": "P4/mmm", "property": "Bader charges", "method": {"name": "r²SCAN, with Bader's analysis of the density", "program": "our DFT code", "known_error": "In our tests on over 100 crystals, our DFT code's and VASP's mean charges of an element differed by 0.01 e in the median, and by about 0.3 e at most, in perchlorates, where our DFT code's match a calculation with all the electrons."}, "notes": ["Sites are numbered by element in the order of the structure's list, and are given only where an element's atoms differ by 0.05 e or more.", "A Bader charge is not an oxidation state: in a salt it's usually smaller, and in an alloy it also counts how the atoms share the space.", "Our own script averages the atoms' charges, and gives any maximum of the density on a bond between two like atoms of a non-metal or metalloid to those atoms.", "Electrons between the atoms, as in an electride, count as an atom's unless the density has a maximum there.", "The remaining notes are on the crystal's structure and ground state.", "r²SCAN can give a metal moments that are too large, or that the real one lacks, and can choose the wrong order."], "values": {"mean_charges_e": {"Ti": 1.05, "Pd": -1.4, "In": -0.88}, "charges_of_unlike_sites_e": {"Ti1": 0.9, "Ti2": 1.13}, "mean_basin_volumes_Å3": {"Ti": 12.7, "Pd": 21.4, "In": 24.3}}, "structure": {"cell": {"a": 2.945, "c": 12.474}, "sites": [["Ti", "1a", 0, 0, 0], ["Ti", "2g", 0, 0, 0.3539], ["Pd", "1d", 0.5, 0.5, 0.5], ["In", "2h", 0.5, 0.5, 0.1764]], "relaxed_in": "r²SCAN", "starting_structure": "a calculated one from the Alexandria database"}, "ground_state": {"method": "r²SCAN", "program": "our DFT code", "energy_above_hull_meV_per_atom": 19, "magnetic_order": "antiferromagnetic"}, "run_times": {"this_property": ["Our DFT code, r²SCAN single point with Bader charges (12 atoms, 392 k-points, spin-polarised): 2.2 min on 16 vCPUs (AMD EPYC)."]}}